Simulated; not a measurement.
{"formula": "MgZrRh", "space_group": "P4/nmm", "property": "Bader charges", "method": {"name": "r²SCAN, with Bader's analysis of the density", "program": "our DFT code", "known_error": "In our tests on over 100 crystals, our DFT code's and VASP's mean charges of an element differed by 0.01 e in the median, and by about 0.3 e at most, in perchlorates, where our DFT code's match a calculation with all the electrons."}, "notes": ["A Bader charge is not an oxidation state: in a salt it's usually smaller, and in an alloy it also counts how the atoms share the space.", "Our own script averages the atoms' charges, and gives any maximum of the density on a bond between two like atoms of a non-metal or metalloid to those atoms.", "Electrons between the atoms, as in an electride, count as an atom's unless the density has a maximum there."], "caution": "The crystal's structure or ground state is in some doubt; see the notes after the results.", "structure": {"origin_choice": 2, "cell": {"a": 3.271, "c": 10.198}, "sites": [["Mg", "2c", 0.25, 0.25, 0.0969], ["Zr", "2c", 0.25, 0.25, 0.3972], ["Rh", "2c", 0.25, 0.25, 0.7493]], "relaxed_in": "r²SCAN", "starting_structure": "a calculated one from the Open Quantum Materials Database"}, "values": {"mean_charges_e": {"Mg": 1.45, "Zr": 0.97, "Rh": -2.37}, "mean_basin_volumes_Å3": {"Mg": 7.2, "Zr": 16.3, "Rh": 30.9}, "electrons_outside_the_atoms_per_formula_unit": 0.04}, "ground_state": {"method": "r²SCAN", "program": "our DFT code", "energy_above_hull_meV_per_atom": 25, "magnetic_order": "none"}, "notes_on_the_results": {"notes": ["The density has maxima away from the nuclei, whose 0.04 electrons per formula unit belong to no atom.", "The remaining notes are on the crystal's structure and ground state.", "The crystal lies 25 meV per atom above another structure of this formula, one built by analogy with a form of MgRhGe, in space group Pnma."]}, "run_times": {"this_property": ["Our DFT code, r²SCAN single point with Bader charges (6 atoms, 768 k-points): 19 s on 4 vCPUs (AMD EPYC)."]}}